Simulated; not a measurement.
{"formula": "Cs2VF4", "space_group": "I4/mmm", "property": "orbital make-up of the electronic states", "method": {"name": "r²SCAN+U (U = 1 eV on V), with Löwdin's projections of the states", "program": "our DFT code", "known_error": "In our tests on eleven compounds of Cr to Ni, VASP's U, which acts on other orbitals than our DFT code's, gave the d states 1 to 9 points more of the valence edge, in one made the lowest empty state another band's, and moved the d states' centre up by up to 0.4 eV and the anion's p down by up to 0.6 in the five where those were compared, while another choice of orbitals often changes a share by 10 to 60% of itself."}, "notes": ["Our DFT code projects the states on free atoms' orbitals, made orthogonal by Löwdin's method, and our own script averages over energy, so counts and shares are approximate.", "A shell's centre is the mean energy of the middle 80% of its filled states, over all its element's atoms, and its marks are the means around their 10% and 90% points. Its count includes its share of the bonds, so a formally empty shell has one too.", "What a shell has below the lowest energy that is counted, as in the 2s bands of N, O and F, is left out, so its count can be short.", "Energies are from the valence-band top, and states are counted down to −12 eV, or −17 for Cs 5p. A shell may have gaps between its marks, so its centre is a mean and needn't be a level. Weight in a distant band can pull a mark far out, and the centre too.", "The U lowers the filled states of the shell that it acts on and raises the empty ones, so these figures depend on its size.", "The shares of the highest filled and the lowest empty state are means over any states that are degenerate with them. Those within 0.3 eV can differ, since a flatter band nearby can outweigh that state.", "The empty d shell of Cs isn't projected on, so the other atoms' shares take in part of that weight.", "These states are calculated without spin–orbit coupling, which would split Cs 5p.", "The remaining notes are on the crystal's structure and ground state.", "In our tests on five chlorides and bromides, the gap in r²SCAN with a U was up to 1.5 eV too narrow. We have tested no fluoride, whose gap may be several eV too narrow.", "r²SCAN+U can choose the wrong magnetic order, or give one to a crystal that really has none."], "caution": "Some of these results are doubtful; see the notes after them.", "structure": {"cell": {"a": 4.27, "c": 14.757}, "sites": [["Cs", "4e", 0, 0, 0.3514], ["V", "2a", 0, 0, 0], ["F", "4c", 0, 0.5, 0], ["F", "4e", 0, 0, 0.1411]], "relaxed_in": "r²SCAN+U (U = 1 eV on V)", "starting_structure": "a calculated one from the Alexandria database"}, "values": {"filled_shells": {"Cs 5p": {"electrons_per_atom": 5.9, "centre_eV": -9.11, "lower_mark_eV": -9.6, "upper_mark_eV": -7.7}, "V 3d": {"electrons_per_atom": 3.4, "centre_eV": -0.73, "lower_mark_eV": -5.9, "upper_mark_eV": 0.0}, "F 2p": {"electrons_per_atom": 5.8, "centre_eV": -5.42, "lower_mark_eV": -6.8, "upper_mark_eV": -4.7}}, "shares_within_0.3_eV_of_the_valence_band_top_percent": {"V 3d": 91, "F 2p": 8, "the rest": 1}, "shares_within_0.3_eV_of_the_conduction_band_bottom_percent": {"V 3d": 4, "F 2p": 1, "the rest": 95}, "shares_of_the_highest_filled_state_percent": {"V 3d": 90, "F 2p": 9, "the rest": 1}, "shares_of_the_lowest_empty_state_percent": {"the rest": 100}}, "ground_state": {"method": "r²SCAN+U", "program": "our DFT code", "energy_above_hull_meV_per_atom": 0, "magnetic_order": "antiferromagnetic"}, "notes_on_the_results": {"notes": ["The highest energy at which Cs 5p holds most of the states is −8.63 eV, and the next band begins 1.20 eV above that.", "The rest of the states lies in shells that aren't named, such as most elements' outer s, or in no orbital, as between the atoms. At the conduction-band bottom it is so large that the named shells are a poor description. Most metals' empty p shells aren't projected on, so their neighbours' counts and shares take in part of that weight."]}, "run_times": {"this_property": ["Our DFT code, r²SCAN+U single point with density of states (14 atoms, 100 k-points, 900-point k-mesh for the density of states, spin-polarised): 30 s on 16 vCPUs (AMD EPYC)."]}}